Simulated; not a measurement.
{"formula": "Sr3ScP3", "space_group": "P2_1/c", "property": "electric field gradients and quadrupole couplings", "method": {"name": "r²SCAN+rVV10", "program": "dft", "known_error": "In our tests on 74 crystals, 83 quadrupole couplings of various elements lay typically 10% from the measured ones, and within 25% four times in five, though small ones can be far off."}, "notes": ["The gradients are for atoms at rest. Vzz is the tensor's principal value of largest size. A coupling is the size of eQVzz/h, for the isotope's tabulated quadrupole moment Q (Stone, IAEA, INDC(NDS)-0833, 2021). A site's number counts its element's sites in the structure's order.", "The remaining notes are on the crystal's structure and ground state.", "The gap in r²SCAN+rVV10 is typically 20 to 30% too narrow, by our tests."], "caution": "Some of these results are doubtful; see the notes after them.", "values": {"sites": {"Sr1": {"Vzz_1e21_V_per_m2": -2.58, "asymmetry": 0.76, "isotope": "87Sr", "quadrupole_coupling_size_MHz": 19.1, "highest_NQR_line_MHz": 3.02}, "Sr2": {"Vzz_1e21_V_per_m2": -3.82, "asymmetry": 0.94, "isotope": "87Sr", "quadrupole_coupling_size_MHz": 28.2, "highest_NQR_line_MHz": 4.34}, "Sr3": {"Vzz_1e21_V_per_m2": -2.37, "asymmetry": 0.35, "isotope": "87Sr", "quadrupole_coupling_size_MHz": 17.5, "highest_NQR_line_MHz": 2.88}, "Sc": {"Vzz_1e21_V_per_m2": 2.89, "asymmetry": 0.05, "Vzz_axis": "at 81° to its shortest bond (to P)", "isotope": "45Sc", "quadrupole_coupling_size_MHz": 15.4, "highest_NQR_line_MHz": 3.29}, "P1": {"Vzz_1e21_V_per_m2": 3.14, "asymmetry": 0.58}, "P2": {"Vzz_1e21_V_per_m2": -3.12, "asymmetry": 0.67}, "P3": {"Vzz_1e21_V_per_m2": -3.99, "asymmetry": 0.2}}}, "structure": {"cell": {"a": 8.717, "b": 7.664, "c": 12.157, "beta": 96.72}, "sites": [["Sr", "4e", 0.0901, 0.1666, 0.1269], ["Sr", "4e", 0.3125, 0.7356, 0.79], ["Sr", "4e", 0.4008, 0.2336, 0.9201], ["Sc", "4e", 0.1716, 0.5882, 0.0486], ["P", "4e", 0.0842, 0.0584, 0.3644], ["P", "4e", 0.2584, 0.6068, 0.5131], ["P", "4e", 0.3805, 0.0766, 0.6636]], "relaxed_in": "r²SCAN+rVV10", "starting_structure": "a calculated one from the Alexandria database"}, "ground_state": {"method": "r²SCAN+rVV10", "program": "dft", "energy_above_hull_meV_per_atom": 33, "magnetic_order": "none"}, "notes_on_the_results": {"notes": ["Among the atoms of Sc, Vzz lies along 2 different directions.", "Where the asymmetry is near 1, Vzz's sign and axis say little.", "The remaining notes are on the crystal's structure and ground state.", "The crystal lies 33 meV per atom above another structure of this formula, one built by analogy with a form of Sr₃InP₃, in space group Pnma."]}, "run_times": {"this_property": ["r²SCAN+rVV10 single point with electric field gradients (28 atoms, 48 k-points): 18 s on 16 vCPUs (AMD EPYC)."]}}